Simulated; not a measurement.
{"material": "amorphous Si₇₉Al₂₁ oxynitride with 62% N", "family": "silicate glasses and oxynitrides", "design": {"base": "Si", "second": "Al", "second_percent": 21, "third": null, "third_percent": 0, "fourth": null, "fourth_percent": 0, "nitrogen": 62}, "nominal_atomic_percent": {"Al": 8.58, "N": 36.66, "O": 22.47, "Si": 32.29}, "method": "One cell of this glass, which learned potentials quenched from the melt and DFT then relaxed. One cell's values scatter about the glass's. Springs kept the hot anions from pairing. So fast a quench leaves more disorder than a real glass has, and the composition may really crystallise or unmix. VASP then calculated the cells in r²SCAN+rVV10 at one k-point, without spin. A cell counts as relaxed if no force is over 0.15 eV/Å. A learned potential proposes how the ions follow a strain or a field, and directions in which it slides are pinned. That can leave one cell's modulus a fifth too high. The moduli are Voigt's averages, an upper bound. Neighbours are counted within 1.32 times the cation's usual distance to its three nearest anions, and their means are over the cations. The mean bond length averages each kind of bond's median. The formation energy is from the elements' crystals and molecules, whose runs had their own cutoff and k-meshes, with no correction. The electrons' responses are plain r²SCAN's. The spectrum is of independent electrons on a finer mesh, with the empty bands raised by HSE06's shift. Tauc's line is fitted where α is 30,000 to 200,000 per cm, and no gap is given where it ends well below the cells' lowest transitions. The index is at 633 nm, from ε∞ in a finite field, with that spectrum's dispersion.", "check_against_measurements": {"summary": "Against measurements on dense films and bulk glasses of oxides and oxynitrides, this method's mean error, and its root-mean-square error in a change, were: density 1% low and 5% (45 cases); Young's modulus 18% low and 21% (29 cases); index 1% high and 3% (34 cases); dielectric constant κ 3% low and 37% (76 cases); Tauc gap 13% low and 23% (31 cases, and 1 with no value). Over amorphous materials of all sorts, they were 1% high and 2% for 50 bond lengths, and 1% high and 13% for 53 coordination numbers. No formation energy or thermal conductivity was compared.", "properties": {"density": {"bar": "met", "least_change_taken_as_resolved": "12%"}, "Young's modulus": {"bar": "missed, with an error in a change of 21% (23% among films), against a bar of 11% and 64% for predicting no change", "least_change_taken_as_resolved": "26%"}, "refractive index": {"bar": "missed, with an error in a change of 4.1% among films, against a bar of 3.5% and 19% for predicting no change", "least_change_taken_as_resolved": "7%"}, "dielectric constant κ": {"bar": "missed, with an error in a change of 37% (45% among films), against a bar of 15% and 90% for predicting no change", "least_change_taken_as_resolved": "45%"}, "Tauc gap": {"bar": "missed, with an error in a change of 23%, against a bar of 9% and 39% for predicting no change", "least_change_taken_as_resolved": "26%"}, "mean bond length": {"bar": "missed, with an error in a change of 2.7% among films, against a bar of 2% and 22% for predicting no change", "least_change_taken_as_resolved": "4%"}, "mean coordination number": {"bar": "missed, with an error in a change of 13% (15% among films), against a bar of 10% and 69% for predicting no change", "least_change_taken_as_resolved": "17%"}}}, "atoms_in_the_cell": {"Al": 8, "N": 36, "O": 22, "Si": 32}, "density_g_per_cm3": 2.833, "youngs_modulus_gpa": 181.84, "mean_coordination": 3.975, "mean_bond_length_angstrom": 1.73, "formation_energy_ev_per_atom": -1.735, "static_dielectric_constant": 7.021, "refractive_index": 1.839, "tauc_gap_ev": 4.987, "bulk_modulus_gpa": 127.804, "shear_modulus_gpa": 71.995, "electronic_dielectric_constant": 3.306, "hse06_gap_between_levels_at_gamma_ev": 4.605, "failures": [], "structure_from_the_learned_potential": {"cubic_cell_side_angstrom": 10.515, "positions_angstrom": {"Al": [[7.651, 0.359, 8.034], [3.479, 4.014, 10.484], [9.068, 2.654, 3.068], [8.425, 10.405, 1.93], [5.892, 8.087, 8.363], [2.989, 0.758, 4.013], [3.838, 9.034, 2.159], [1.201, 7.384, 8.336]], "N": [[7.943, 6.978, 3.386], [1.195, 1.064, 6.533], [5.382, 1.108, 0.172], [6.74, 9.599, 9.308], [4.559, 8.812, 0.45], [10.022, 6.621, 9.046], [9.647, 9.227, 2.515], [7.67, 7.618, 8.101], [4.192, 0.206, 2.78], [5.06, 9.182, 7.22], [1.261, 4.516, 5.448], [2.254, 3.271, 7.782], [9.213, 10.049, 8.571], [6.893, 3.384, 0.447], [7.907, 4.896, 7.654], [8.122, 8.851, 4.891], [5.982, 5.301, 2.206], [7.121, 0.586, 6.251], [9.963, 3.053, 7.153], [10.471, 2.723, 4.345], [4.785, 1.767, 7.008], [1.229, 0.175, 3.883], [4.66, 3.421, 9.186], [9.776, 2.967, 1.409], [1.6, 4.108, 0.154], [3.98, 4.587, 6.551], [7.221, 2.21, 8.379], [6.754, 3.381, 5.658], [8.559, 5.583, 0.983], [9.368, 3.779, 9.636], [2.282, 7.748, 9.796], [3.331, 10.089, 5.654], [3.398, 5.956, 1.02], [0.513, 1.665, 9.42], [1.994, 8.786, 2.069], [6.356, 6.172, 5.487]], "O": [[4.899, 6.881, 9.159], [0.27, 7.943, 4.192], [2.95, 0.094, 8.141], [8.058, 4.097, 3.029], [5.631, 8.674, 4.658], [8.251, 0.954, 3.46], [6.624, 10.175, 1.678], [6.035, 2.286, 2.714], [8.998, 4.983, 5.367], [0.527, 9.57, 10.415], [9.58, 0.349, 5.516], [1.194, 8.753, 7.233], [1.491, 4.756, 2.768], [8.982, 0.596, 0.462], [4.044, 5.304, 3.951], [1.808, 6.009, 7.584], [4.499, 7.576, 2.837], [8.694, 8.131, 0.178], [2.691, 2.518, 4.025], [4.265, 3.434, 1.401], [0.542, 6.754, 1.015], [3.842, 7.161, 5.78]], "Si": [[3.859, 7.38, 10.284], [1.954, 10.1, 6.908], [6.432, 2.096, 6.573], [6.898, 7.644, 4.644], [0.224, 3.059, 10.478], [9.2, 8.137, 3.74], [0.379, 1.079, 5.017], [10.095, 0.254, 9.848], [5.776, 9.945, 0.128], [3.989, 3.199, 7.636], [8.531, 3.877, 0.586], [5.819, 3.641, 1.794], [8.617, 3.408, 8.199], [2.259, 4.727, 6.811], [1.43, 8.43, 0.549], [5.411, 0.987, 1.973], [7.657, 5.59, 2.476], [8.281, 8.782, 9.231], [7.414, 4.84, 5.935], [1.696, 5.39, 1.276], [9.543, 6.709, 0.201], [1.577, 3.659, 3.994], [0.904, 2.211, 7.786], [4.253, 0.157, 7.149], [4.457, 6.029, 2.519], [8.607, 6.286, 8.21], [10.185, 3.911, 5.672], [4.416, 8.672, 5.729], [4.608, 5.731, 5.451], [8.109, 0.045, 4.998], [0.745, 9.229, 3.167], [6.011, 2.498, 9.775]]}}, "structure_relaxed_by_dft": {"cubic_cell_side_angstrom": 10.493, "positions_angstrom": {"Al": [[7.638, 0.36, 8.007], [3.481, 4.013, 10.479], [9.054, 2.638, 3.055], [8.408, 10.377, 1.922], [5.885, 8.062, 8.34], [2.98, 0.761, 4.005], [3.846, 9.008, 2.162], [1.195, 7.372, 8.325]], "N": [[7.93, 6.956, 3.399], [1.192, 1.062, 6.512], [5.384, 1.1, 0.171], [6.731, 9.579, 9.275], [4.566, 8.775, 0.452], [9.998, 6.619, 9.031], [9.633, 9.201, 2.511], [7.657, 7.599, 8.07], [4.187, 0.203, 2.781], [5.029, 9.148, 7.211], [1.253, 4.52, 5.43], [2.245, 3.263, 7.757], [9.202, 10.033, 8.537], [6.885, 3.375, 0.449], [7.878, 4.88, 7.64], [8.111, 8.836, 4.889], [5.971, 5.29, 2.206], [7.084, 0.583, 6.236], [9.944, 3.051, 7.134], [10.449, 2.719, 4.333], [4.767, 1.767, 7.004], [1.222, 0.176, 3.869], [4.651, 3.424, 9.175], [9.775, 2.953, 1.406], [1.609, 4.104, 0.141], [3.966, 4.585, 6.542], [7.201, 2.208, 8.352], [6.727, 3.376, 5.639], [8.542, 5.577, 0.982], [9.352, 3.774, 9.616], [2.287, 7.734, 9.774], [3.315, 10.069, 5.638], [3.395, 5.934, 1.015], [0.517, 1.659, 9.396], [2.004, 8.764, 2.066], [6.328, 6.163, 5.479]], "O": [[4.905, 6.849, 9.137], [0.282, 7.911, 4.185], [2.934, 0.093, 8.131], [8.04, 4.076, 2.998], [5.618, 8.67, 4.653], [8.235, 0.948, 3.449], [6.611, 10.141, 1.674], [6.042, 2.268, 2.716], [8.97, 4.981, 5.355], [0.516, 9.546, 10.399], [9.544, 0.382, 5.516], [1.18, 8.733, 7.217], [1.469, 4.757, 2.759], [8.953, 0.593, 0.453], [4.017, 5.273, 3.937], [1.783, 5.989, 7.579], [4.497, 7.55, 2.841], [8.662, 8.122, 0.179], [2.686, 2.519, 4.017], [4.267, 3.408, 1.406], [0.545, 6.744, 1.009], [3.805, 7.149, 5.74]], "Si": [[3.861, 7.353, 10.257], [1.942, 10.078, 6.886], [6.409, 2.094, 6.561], [6.883, 7.635, 4.644], [0.235, 3.052, 10.452], [9.189, 8.116, 3.739], [0.374, 1.082, 5.002], [10.071, 0.257, 9.818], [5.77, 9.914, 0.12], [3.975, 3.201, 7.63], [8.52, 3.867, 0.596], [5.82, 3.63, 1.805], [8.602, 3.4, 8.181], [2.248, 4.722, 6.795], [1.443, 8.423, 0.546], [5.401, 0.981, 1.97], [7.643, 5.583, 2.47], [8.274, 8.762, 9.199], [7.385, 4.833, 5.928], [1.69, 5.383, 1.266], [9.518, 6.701, 0.202], [1.572, 3.662, 3.982], [0.903, 2.203, 7.766], [4.243, 0.155, 7.144], [4.447, 6.006, 2.515], [8.591, 6.266, 8.189], [10.159, 3.909, 5.657], [4.394, 8.654, 5.716], [4.586, 5.719, 5.432], [8.082, 0.05, 4.991], [0.752, 9.202, 3.156], [5.998, 2.498, 9.757]]}}, "run_times": ["melt and quench on the learned potential PET-MAD-S 1.6 (with VASP's single points, to correct its pressure), 6 runs (98 to 103 atoms): 6,540 to 7,342 s each on 4 vCPUs (AMD EPYC).", "r²SCAN+rVV10 relaxation in VASP, 6 runs (98 to 103 atoms): 207 to 857 s each on 16 vCPUs (AMD EPYC, Intel Xeon).", "r²SCAN response to a field in VASP, 4 runs (98 to 103 atoms): 378 to 919 s each on 16 vCPUs (AMD EPYC, Intel Xeon).", "r²SCAN+rVV10 force constants in VASP, 4 runs (98 to 103 atoms): 370 to 567 s each on 16 vCPUs (AMD EPYC, Intel Xeon).", "r²SCAN+rVV10 elastic constants in VASP, 6 runs (98 to 103 atoms): 628 to 1,194 s each on 16 vCPUs (AMD EPYC, Intel Xeon).", "HSE06 levels in VASP, 4 runs (98 to 103 atoms): 81 to 144 s each on 16 vCPUs (AMD EPYC, Intel Xeon).", "r²SCAN optical spectrum in VASP, 4 runs (98 to 103 atoms): 361 to 680 s each on 16 vCPUs (AMD EPYC, Intel Xeon)."]}